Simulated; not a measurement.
{"formula": "Ti2Co6C", "space_group": "Fm-3m", "property": "electric field gradients and quadrupole couplings", "method": {"name": "r²SCAN", "program": "dft", "known_error": "In our tests on 74 crystals, none a known magnet or with a U, 83 quadrupole couplings lay typically 10% from the measured ones, but small ones can be far off, and in four salts with nearly degenerate d orbitals Fe's Mössbauer splittings were mostly 1.6 to 3 times too large."}, "notes": ["The gradients are for atoms at rest. Vzz is the tensor's principal value of largest size. A coupling is the size of eQVzz/h, for the isotope's tabulated quadrupole moment Q (Stone, IAEA, INDC(NDS)-0833, 2021).", "The gradients are those of the magnetic state, whose order, uneven filling of the orbitals or slight distortion can give a site a gradient or an asymmetry that the structure's symmetry forbids. Where it makes a site's atoms differ, the largest is given. An NQR line leaves out the hyperfine field of that order, which would split it.", "The remaining notes are on the crystal's structure and ground state.", "r²SCAN puts the magnetic metals Cr, Fe and Co too low in energy beside many of their compounds, so one that has been made can seem unstable, most of all where that element is among its competing phases.", "r²SCAN can give a metal moments that are too large, or that the real one lacks, and can choose the wrong order."], "caution": "Some of these results are doubtful; see the notes after them.", "structure": {"cell": {"a": 7.241}, "sites": [["Ti", "8c", 0.25, 0.25, 0.25], ["Co", "24e", 0.2566, 0, 0], ["C", "4a", 0, 0, 0]], "relaxed_in": "r²SCAN", "starting_structure": "a calculated one, made by putting other elements into a structure from the Materials Project or the Crystallography Open Database and relaxing it with the learned potential PET-OMat"}, "values": {"sites": {"Ti": {"Vzz_1e21_V_per_m2": 0.0}, "Co": {"Vzz_1e21_V_per_m2": -0.14, "asymmetry": 0.0, "Vzz_axis": "along ⟨100⟩ (towards a neighbouring C)", "isotope": "59Co", "quadrupole_coupling_size_MHz": 1.41, "highest_NQR_line_MHz": 0.302}, "C": {"Vzz_1e21_V_per_m2": 0.0}}}, "ground_state": {"method": "r²SCAN", "program": "dft", "energy_above_hull_meV_per_atom": 106, "magnetic_order": "ferrimagnetic"}, "notes_on_the_results": {"notes": ["At Co, a coarser mesh of k-points changes the gradient by 5%.", "Among the atoms of Co, Vzz lies along 3 different directions.", "By Löwdin's projections, Co's d orbitals hold 7.91 electrons, and dxy + dx²−y² − (dxz + dyz)/2 − dz² is +0.22, with z along the axis of Vzz. These counts move charge from anions to cations, so they compare only between sites with like neighbours, and to about 0.03 electron. A positive imbalance makes Vzz more positive, but uneven p orbitals, which aren't counted, often outweigh it."]}, "run_times": {"this_property": ["r²SCAN single point with electric field gradients (9 atoms, 16×16×16 k-mesh, spin-polarised): 35 s on 16 vCPUs (AMD EPYC).", "r²SCAN single point with electric field gradients (9 atoms, 2,000 k-points, spin-polarised): 44 s on 4 vCPUs (AMD EPYC).", "r²SCAN single point (9 atoms, 1,024 k-points, spin-polarised): 40 s on 4 vCPUs (AMD EPYC).", "Together these used 15 vCPU-minutes."]}}